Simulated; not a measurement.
{"formula": "SrPd2In2", "space_group": "P4/nmm", "property": "relaxed structure and formation energy", "method": {"name": "r²SCAN", "program": "dft", "known_error": "On alloys and other crystals with few anions or none in our tests, it missed measured formation enthalpies by 0.05 eV per atom and volumes by 1.5% on average. Its competing phases and elements may have used any of our builds. Put on one zero, their energies agreed within 0.13 meV per atom in nine of ten, but about one magnetic run in fifty ended in another state."}, "notes": ["A learned potential took the relaxation's first steps, and DFT finished it. No distortion of lower symmetry was looked for, except any that an order of spins or orbitals brings, so the crystal may be unstable against one.", "The hull is built from a list of measured and predicted phases of these elements, in the same method. Most of those were relaxed by a learned potential and then loosely by DFT, which in a few left the potential's cell as it was.", "In our tests the cohesive energies of 22 transition metals missed by 0.4 eV per atom on average, and a compound carries its elements' errors in proportion.", "The states at the Fermi level are averaged over about 0.1 eV.", "A label such as Pd1 counts that element's sites, in the structure's order.", "The formation energy is relative to fcc Sr (ferromagnetic in r²SCAN, unlike the real metal; the moments lower that metal by about 8 meV per Sr atom), fcc Pd (ferromagnetic in r²SCAN, unlike the real metal; the moments lower that metal by about 10 meV per Pd atom) and tetragonal In."], "caution": "Some of these results are doubtful; see the notes after them.", "values": {"formation_energy_eV_per_atom": -0.687, "energy_above_hull_meV_per_atom": 23, "cohesive_energy_eV_per_atom": 3.65, "band_gap_eV": 0.0, "states_at_fermi_level_per_eV_per_atom": 0.48, "unenhanced_sommerfeld_coefficient_mJ_per_K2_per_mol_of_atoms": 1.13, "density_g_per_cm3": 7.49, "volume_Å3_per_atom": 23.51, "magnetic_order": "none", "dimensions_of_bonding": 3, "is_polar": false, "nearest_neighbours_Å": {"Pd–In": 2.65, "Sr–Pd": 3.42}, "neighbours": {"Sr": "8 Pd (4 at 3.42 and 4 at 3.65 Å) and 9 In (4 at 3.58, 4 at 3.62 and 1 at 3.70 Å)", "Pd1": "4 In at 2.68 Å, 4 Pd at 3.36 Å and 4 Sr at 3.42 Å", "Pd2": "5 In (1 at 2.65 and 4 at 2.72 Å) and 4 Sr at 3.65 Å", "In1": "4 Pd at 2.72 Å, 4 In at 3.36 Å and 4 Sr at 3.62 Å", "In2": "5 Pd (1 at 2.65 and 4 at 2.68 Å) and 5 Sr (4 at 3.58 and 1 at 3.70 Å)"}, "lowest_mixture_of_other_formulas": [{"formula": "SrPd3In2", "space_group": "P6mm", "share_of_atoms": 0.6, "formation_energy_eV_per_atom": -0.719, "structure_is_from": "our own calculations"}, {"formula": "SrPdIn2", "space_group": "Cmcm", "share_of_atoms": 0.4, "formation_energy_eV_per_atom": -0.697, "structure_is_from": "the Materials Project"}], "energy_above_that_mixture_meV_per_atom": 23}, "structure": {"origin_choice": 2, "cell": {"a": 4.756, "c": 10.393}, "sites": [["Sr", "2c", 0.25, 0.25, 0.2371], ["Pd", "2a", 0.75, 0.25, 0], ["Pd", "2c", 0.25, 0.25, 0.6263], ["In", "2b", 0.75, 0.25, 0.5], ["In", "2c", 0.25, 0.25, 0.8808]], "relaxed_in": "r²SCAN", "before_relaxation": {"source": "a calculated one from the Alexandria database", "space_group": "P4/nmm", "origin_choice": 2, "cell": {"a": 4.728, "c": 10.789}, "sites": [["Sr", "2c", 0.25, 0.25, 0.2369], ["Pd", "2a", 0.75, 0.25, 0], ["Pd", "2c", 0.25, 0.25, 0.631], ["In", "2b", 0.75, 0.25, 0.5], ["In", "2c", 0.25, 0.25, 0.8784]]}}, "notes_on_the_results": {"notes": ["Another structure of this formula, one built by analogy with a form of SrAu₂In₂, in space group Pnma, lies 2 meV per atom above the crystal, which counts as a tie, and has nearly the same volume.", "The relaxed crystal is itself among the listed phases, one from Alexandria.", "No lower state came from starting with parallel spins."]}, "run_times": {"relaxation_and_ground_state": ["The learned potential PET-MAD, first guess at the structure, which DFT may not use (10 atoms): 12 s on 4 vCPUs (AMD EPYC).", "r²SCAN single point, 5 runs (10 atoms): from 11 s (144 k-points, light settings) to 18 s (144 k-points, spin-polarised, light settings) on 4 vCPUs (AMD EPYC), summing to 70 s.", "r²SCAN relaxation (10 atoms, 192 k-points, 5 steps): 13 s on 16 vCPUs (AMD EPYC).", "r²SCAN single point with band energies (10 atoms, 192 k-points, bands at 121 k-points): 13 s on 16 vCPUs (AMD EPYC).", "Together these used 12 vCPU-minutes."]}}